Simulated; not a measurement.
{"formula": "SrAu4GaAl8", "space_group": "P4mm", "property": "Bader charges", "method": {"name": "r²SCAN, with Bader's analysis of the density", "program": "our DFT code", "known_error": "In our tests on over 100 crystals, our DFT code's and VASP's mean charges of an element differed by 0.01 e in the median, and by about 0.3 e at most, in perchlorates, where our DFT code's match a calculation with all the electrons."}, "notes": ["Sites are numbered by element in the order of the structure's list, and are given only where an element's atoms differ by 0.05 e or more.", "A Bader charge is not an oxidation state: in a salt it's usually smaller, and in an alloy it also counts how the atoms share the space.", "Our own script averages the atoms' charges, and gives any maximum of the density on a bond between two like atoms of a non-metal or metalloid to those atoms.", "Electrons between the atoms, as in an electride, count as an atom's unless the density has a maximum there.", "The values leave out spin–orbit coupling."], "structure": {"cell": {"a": 4.28, "c": 14.585}, "sites": [["Sr", "1a", 0, 0, 0], ["Au", "1a", 0, 0, 0.2937], ["Au", "1a", 0, 0, 0.7013], ["Au", "1b", 0.5, 0.5, 0.4976], ["Au", "1b", 0.5, 0.5, 0.9047], ["Ga", "1b", 0.5, 0.5, 0.0842], ["Al", "2c", 0.5, 0, 0.1917], ["Al", "2c", 0.5, 0, 0.3957], ["Al", "2c", 0.5, 0, 0.6003], ["Al", "2c", 0.5, 0, 0.8033]], "relaxed_in": "r²SCAN", "starting_structure": "a calculated one, made by putting other elements into a structure from the Materials Project or the Crystallography Open Database and relaxing it with the learned potential PET-OMat"}, "values": {"mean_charges_e": {"Sr": 1.38, "Au": -3.4, "Ga": -1.51, "Al": 1.71}, "charges_of_unlike_sites_e": {"Au1": -3.7, "Au2": -3.7, "Au3": -3.72, "Au4": -2.46, "Al1": 1.4, "Al2": 1.86, "Al3": 1.86, "Al4": 1.73}, "mean_basin_volumes_Å3": {"Sr": 18.5, "Au": 37.4, "Ga": 27.6, "Al": 8.9}}, "ground_state": {"method": "r²SCAN", "program": "our DFT code", "energy_above_hull_meV_per_atom": 0, "magnetic_order": "none"}, "run_times": {"this_property": ["Our DFT code, r²SCAN single point with Bader charges (14 atoms, 324 k-points): 37 s on 4 vCPUs (AMD EPYC)."]}}